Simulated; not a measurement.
{"formula": "NpZrN2Te", "space_group": "P2_1/m", "property": "effective masses", "method": {"name": "r²SCAN without spin–orbit coupling or phonons, as the bare bands' conductivity masses, averaged over each edge's carriers at 300 K", "program": "The DFT code and BoltzTraP2 26.3.1", "known_error": "We have no test on magnets or on bands as narrow as its electrons', whose masses depend strongly on the functional, and whose real carriers often hop as small polarons."}, "notes": ["A carrier's mass is the harmonic mean over directions.", "The distance to the next band is the least at one k-point, among the states within 0.1 eV of the edge.", "The masses are averaged over magnetic domains.", "The moments are held in their order, which a real crystal may have lost at 300 K. Another order, even of nearly the same energy, can halve or double a heavy mass.", "In reality an actinide's 5f bands are much changed by spin–orbit coupling and by correlation, which are left out, so the figures for any edge that is made of them are only a rough guide.", "The remaining notes are on the crystal's structure and ground state.", "A partly filled 5f shell has several states in r²SCAN, and a calculation can end in one that is up to 0.1 eV per atom above the lowest, with another gap and another ranking of the magnetic orders.", "The ground state's moments on neptunium are the spins alone, without the orbital moments that spin–orbit coupling brings. The real moments on neptunium, and their order, may be quite different, or they may vanish.", "r²SCAN puts the filled 5f levels of neptunium too high and the empty ones too low, so the real gap may be much wider than r²SCAN's.", "r²SCAN can choose the wrong magnetic order, or give one to a crystal that really has none."], "caution": "Some of these results are doubtful; see the notes after them.", "structure": {"cell": {"a": 6.79, "b": 4.022, "c": 7.574, "beta": 107.91}, "sites": [["Np", "2e", 0.1746, 0.25, 0.4269], ["Zr", "2e", 0.138, 0.25, 0.9112], ["N", "2e", 0.9747, 0.25, 0.6186], ["N", "2e", 0.9925, 0.25, 0.1197], ["Te", "2e", 0.5414, 0.25, 0.2346]], "relaxed_in": "r²SCAN", "starting_structure": "a calculated one from the Alexandria database"}, "values": {"electron_mass_mₑ": 6.8, "electron_masses_by_direction_mₑ": {"along b": 4.9, "at 14° from [10−1]": 5.4, "at 20° from [101]": 20}, "electron_density_of_states_mass_mₑ": 9.5, "effective_density_of_conduction_states_at_300_K_per_cm3": 7.4e+20, "distance_to_the_next_conduction_band_of_its_spin_eV": 0.0, "hole_mass_mₑ": 0.71, "hole_masses_by_direction_mₑ": {"along b": 0.33, "at 4° from [101]": 1.0, "at 11° from [10−1]": 5.0}, "hole_density_of_states_mass_mₑ": 1.6, "effective_density_of_valence_states_at_300_K_per_cm3": 5.1e+19, "distance_to_the_next_valence_band_of_its_spin_eV": 0.2}, "ground_state": {"method": "r²SCAN", "program": "dft", "energy_above_hull_meV_per_atom": 0, "magnetic_order": "antiferromagnetic"}, "notes_on_the_results": {"notes": ["The gap of these bands, 0.69 eV, is well under HSE06's, 1.52, so their edges may be other states than the real ones, or have other shapes.", "The magnetic cell is twice as large as the crystal's primitive cell. That folds the bands, so the next band can be the same one, brought from another wavevector.", "The remaining notes are on the crystal's structure and ground state.", "In its magnetic order, a distortion strains the crystal by up to 0.3%, which is averaged out in the structure that is given."]}, "run_times": {"this_property": ["r²SCAN single point with band energies, 6 runs (20 atoms, 120 k-points, spin-polarised): from 2.2 min (bands at 2 k-points) to 8.9 min (bands at 320 k-points) on 16 vCPUs (Intel Xeon), summing to 31 min.", "BoltzTraP2, band interpolation and Boltzmann transport (20 atoms, 20 bands, 583 irreducible k-points): 12 s on 4 vCPUs (AMD EPYC).", "Together these used 8.3 vCPU-hours."]}}